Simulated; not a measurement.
{"formula": "CuFe2Se4", "space_group": "Fd-3m", "property": "magnetic moments under pressure", "method": {"name": "r²SCAN, from cells of slightly less and more volume with the shape and atoms relaxed, at 0 K", "program": "dft", "known_error": "In our tests of r²SCAN on three strongly magnetic metals, the net moment's fall with pressure was within 12% of the measured one in two of them, but three times too small in YFe₂, and in 29 crystals whose d ln m/d ln V was 1 or more, another meta-GGA found no magnetic order in half, and typically differed by a factor of two in the rest."}, "notes": ["The remaining notes are on the crystal's structure and ground state.", "Without a U, r²SCAN can turn an insulating sulfide or selenide with moments into a metal, as r²SCAN did GaV₄S₈ in our tests, though most such metals had no gap in HSE06 either.", "r²SCAN can give a metal moments that are too large, or that the real one lacks, and can choose the wrong order."], "caution": "The crystal's structure or ground state is in some doubt; see the notes after the results.", "structure": {"origin_choice": 2, "cell": {"a": 10.311}, "sites": [["Cu", "8a", 0.125, 0.125, 0.125], ["Fe", "16d", 0.5, 0.5, 0.5], ["Se", "32e", 0.2574, 0.2574, 0.2574]], "relaxed_in": "r²SCAN", "starting_structure": "a calculated one from the Alexandria database"}, "values": {"log_moment_slope_with_log_volume": null, "hydrostatic_bulk_modulus_GPa": null}, "ground_state": {"method": "r²SCAN", "program": "dft", "energy_above_hull_meV_per_atom": 70, "magnetic_order": "antiferromagnetic", "kind_of_order_is_decided_in_this_method": false}, "notes_on_the_results": {"notes": ["Under pressure the cell's shape doesn't follow smoothly, so the numbers that follow may be far off, and don't count as results. With 2% less and more volume (steps of 0.02 in ln V), and the shape and atoms relaxed, in the same magnetic order, the pressure changes by +1.04 and −0.76 GPa, which is a bulk modulus of 44.9 GPa. The integral of the spin density's size, which is 1.00 μB per atom, changes by −3.73% when squeezed and by +4.22% when stretched, so d ln m/d ln V is 1.99.", "The remaining notes are on the crystal's structure and ground state.", "The magnetic order is undecided, since the lowest states are too close to rank with confidence.", "In its magnetic order, a distortion strains the crystal by up to 0.2%, which is averaged out in the structure that is given."]}, "run_times": {"this_property": ["r²SCAN relaxation in a fixed cell, 7 runs (14 atoms, 7×7×7 k-mesh, spin-polarised): from 40 s (2 steps) to 96 s (4 steps) on 16 vCPUs, summing to 7.6 min."]}}